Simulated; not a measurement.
{"formula": "Ti3NiBi", "space_group": "P2_1/m", "property": "Bader charges", "method": {"name": "r²SCAN, with Bader's analysis of the density", "program": "our DFT code", "known_error": "In our tests on over 100 crystals, our DFT code's and VASP's mean charges of an element differed by 0.01 e in the median, and by about 0.3 e at most, in perchlorates, where our DFT code's match a calculation with all the electrons."}, "notes": ["Sites are numbered by element in the order of the structure's list, and are given only where an element's atoms differ by 0.05 e or more.", "A Bader charge is not an oxidation state: in a salt it's usually smaller, and in an alloy it also counts how the atoms share the space.", "Our own script averages the atoms' charges, and gives any maximum of the density on a bond between two like atoms of a non-metal or metalloid to those atoms.", "Electrons between the atoms, as in an electride, count as an atom's unless the density has a maximum there.", "The values leave out spin–orbit coupling.", "The remaining notes are on the crystal's structure and ground state.", "r²SCAN can give a metal moments that are too large, or that the real one lacks, and can choose the wrong order."], "values": {"mean_charges_e": {"Ti": 0.98, "Ni": -1.49, "Bi": -1.44}, "charges_of_unlike_sites_e": {"Ti1": 1.05, "Ti2": 1.12, "Ti3": 0.77}, "mean_basin_volumes_Å3": {"Ti": 13.1, "Ni": 18.2, "Bi": 32.3}}, "structure": {"cell": {"a": 7.012, "b": 3.775, "c": 7.309, "beta": 111.66}, "sites": [["Ti", "2e", 0.0027, 0.25, 0.3202], ["Ti", "2e", 0.2948, 0.25, 0.1114], ["Ti", "2e", 0.6639, 0.25, 0.5597], ["Ni", "2e", 0.9207, 0.25, 0.8999], ["Bi", "2e", 0.3393, 0.25, 0.7338]], "relaxed_in": "r²SCAN", "starting_structure": "a calculated one from the Alexandria database"}, "ground_state": {"method": "r²SCAN", "program": "our DFT code", "energy_above_hull_meV_per_atom": 69, "magnetic_order": "antiferromagnetic"}, "run_times": {"this_property": ["Our DFT code, r²SCAN single point with Bader charges (20 atoms, 252 k-points, spin-polarised): 68 s on 16 vCPUs (AMD EPYC)."]}}